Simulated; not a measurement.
{"formula": "Ca4PdO6", "space_group": "R-3c", "property": "orbital make-up of the electronic states", "method": {"name": "r²SCAN, with Löwdin's projections of the states", "program": "our DFT code", "known_error": "In our tests on 61 crystals, our DFT code and VASP agreed within 0.05 eV on a centre and 1 point on a share nine times in ten, but another choice of orbitals often changes a share by 10 to 60% of itself, and typically moves a centre by 0.1 eV, or by 0.3 for an early metal's d and 0.7 for a metal's p."}, "notes": ["Our DFT code projects the states on free atoms' orbitals, made orthogonal by Löwdin's method, and our own script averages over energy, so counts and shares are approximate.", "A shell's centre is the mean energy of the middle 80% of its filled states, over all its element's atoms, and its marks are the means around their 10% and 90% points. Its count includes its share of the bonds, so a formally empty shell has one too.", "What a shell has below the lowest energy that is counted, as in the 2s bands of N, O and F, is left out, so its count can be short.", "Energies are from the valence-band top, and states are counted down to −12 eV. A shell may have gaps between its marks, so its centre is a mean and needn't be a level. Weight in a distant band can pull a mark far out, and the centre too.", "The shares of the highest filled and the lowest empty state are means over any states that are degenerate with them. Those within 0.3 eV can differ, since a flatter band nearby can outweigh that state.", "The rest of the states lies in shells that aren't named, such as most elements' outer s, or in no orbital, as between the atoms. Most metals' empty p shells aren't projected on, so their neighbours' counts and shares take in part of that weight.", "The empty d shell of Ca is projected on for the shares, and not for the counts.", "The d shell of Ca is wide enough to take in part of the neighbours' states, so its weight in the filled states can be too high.", "The remaining notes are on the crystal's structure and ground state.", "In our tests on compounds of Rh, Ir, Pd, Pt or Au with oxygen or a halogen, the gap in r²SCAN was typically 30 to 50% narrower than HSE06's, which may itself be too wide."], "structure": {"cell": {"a": 9.279, "c": 11.184}, "sites": [["Ca", "6a", 0, 0, 0.25], ["Ca", "18e", 0.3663, 0, 0.25], ["Pd", "6b", 0, 0, 0], ["O", "36f", 0.033, 0.1917, 0.3956]], "relaxed_in": "r²SCAN", "starting_structure": "a calculated one from the Materials Project"}, "values": {"filled_shells": {"Pd 4d": {"electrons_per_atom": 7.9, "centre_eV": -3.82, "lower_mark_eV": -5.1, "upper_mark_eV": -0.4}, "O 2p": {"electrons_per_atom": 5.2, "centre_eV": -2.03, "lower_mark_eV": -4.6, "upper_mark_eV": -0.6}}, "shares_within_0.3_eV_of_the_valence_band_top_percent": {"O 2p": 67, "Pd 4d": 27, "Ca 3d": 3, "the rest": 3}, "shares_within_0.3_eV_of_the_conduction_band_bottom_percent": {"O 2p": 46, "Pd 4d": 41, "Ca 3d": 6, "the rest": 7}, "shares_of_the_highest_filled_state_percent": {"O 2p": 73, "Pd 4d": 24, "Ca 3d": 1, "the rest": 2}, "shares_of_the_lowest_empty_state_percent": {"Pd 4d": 43, "O 2p": 43, "Ca 3d": 7, "the rest": 8}}, "ground_state": {"method": "r²SCAN", "program": "our DFT code", "energy_above_hull_meV_per_atom": 0, "magnetic_order": "none"}, "run_times": {"this_property": ["Our DFT code, r²SCAN single point with density of states, 2 runs (22 atoms, 4×4×4 k-mesh, 9×9×9 k-mesh for the density of states): 26 to 36 s each on 16 vCPUs.", "Of these, the runs added for the analysis of the shells used 6.9 vCPU-minutes.", "Of these, the runs added for the analysis of the band edges used 9.6 vCPU-minutes."]}}